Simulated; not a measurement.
{"formula": "Ra2AcRuO6", "space_group": "R-3", "property": "relaxed structure and formation energy", "method": {"name": "r²SCAN", "program": "dft", "known_error": "On oxides and halides in our tests, it missed measured formation enthalpies by 0.07 eV per atom and volumes by 1% on average."}, "notes": ["A learned potential took the relaxation's first steps, and DFT finished it. No distortion of lower symmetry was looked for, except any that an order of spins or orbitals brings, so the crystal may be unstable against one.", "The values with spin–orbit coupling rest on a further run, with no atom moved and the spins started along c. All the others leave it out.", "The hull is built from a list of measured and predicted phases of these elements, in the same method. Most of those were relaxed by a learned potential and then loosely by DFT, which in a few left the potential's cell as it was.", "In our tests the cohesive energies of 22 transition metals missed by 0.4 eV per atom on average, and a compound carries its elements' errors in proportion.", "The formation energy is relative to bcc Ra, fcc Ac, hcp Ru and O₂ molecules.", "Nearly all the compounds of Ra from which the hull is built are copies of like elements' compounds, so a missing competing phase is likelier than usual.", "Radium and actinium have no stable isotopes, so this crystal is radioactive.", "Its gap is called direct or indirect in the zone of the magnetic cell, which is twice as large as the crystal's primitive cell and folds its bands.", "The magnetic orders were compared without spin–orbit coupling, which is strong on Ru, and can change which is lowest.", "r²SCAN can choose the wrong magnetic order, or give one to a crystal that really has none."], "caution": "Some of these results are doubtful; see the notes after them.", "structure": {"cell": {"a": 6.213, "c": 15.097}, "sites": [["Ra", "6c", 0, 0, 0.251], ["Ac", "3a", 0, 0, 0], ["Ru", "3b", 0, 0, 0.5], ["O", "18f", 0.0368, 0.4896, 0.2417]], "relaxed_in": "r²SCAN", "before_relaxation": {"source": "a guess, made by putting other elements into another crystal's structure, with its cell estimated from like compounds, by learned potentials and a fit to DFT's volumes", "space_group": "R-3", "cell": {"a": 6.2, "c": 14.918}, "sites": [["Ra", "6c", 0, 0, 0.2516], ["Ac", "3a", 0, 0, 0], ["Ru", "3b", 0, 0, 0.5], ["O", "18f", 0.0324, 0.477, 0.2432]]}}, "values": {"formation_energy_eV_per_atom": -2.549, "energy_above_hull_meV_per_atom": 0, "cohesive_energy_eV_per_atom": 5.53, "band_gap_eV": 1.25, "gap_is_direct": false, "least_direct_gap_eV": 1.35, "density_g_per_cm3": 8.65, "volume_Å3_per_atom": 16.82, "magnetic_order": "antiferromagnetic", "kind_of_order_is_decided_in_this_method": true, "net_moment_μB_per_formula_unit": 0.0, "formation_energy_with_spin_orbit_eV_per_atom": -2.548, "band_gap_with_spin_orbit_eV": 1.24, "dimensions_of_bonding": 3, "is_polar": false, "nearest_neighbours_Å": {"Ru–O": 1.97, "Ac–O": 2.43, "Ra–O": 2.94}, "neighbours": {"Ra": "12 O at 2.94 to 3.29 Å [RaO₁₂ cuboctahedron]", "Ac": "6 O at 2.43 Å [AcO₆ octahedron]", "Ru": "6 O at 1.97 Å [RuO₆ octahedron]", "O": "1 Ru at 1.97 Å, 1 Ac at 2.43 Å and 4 Ra at 2.94 to 3.29 Å"}, "shortest_distances_of_other_pairs_Å": {"Ra–Ru": 3.76, "Ra–Ac": 3.79}, "lowest_mixture_of_other_formulas": [{"formula": "Ra4AcRu3O12", "space_group": "R-3m", "share_of_atoms": 0.286, "formation_energy_eV_per_atom": -2.276, "structure_is_by_analogy": true}, {"formula": "Ra5Ru2O9(O2)", "space_group": "C2/c", "share_of_atoms": 0.257, "formation_energy_eV_per_atom": -2.17, "structure_is_by_analogy": true}, {"formula": "Ra5Ru2O10", "space_group": "P6_3/mmc", "share_of_atoms": 0.243, "formation_energy_eV_per_atom": -2.238, "structure_is_by_analogy": true}, {"formula": "Ac2O3", "space_group": "P-3m1", "share_of_atoms": 0.214, "formation_energy_eV_per_atom": -3.6, "structure_is_from": "the Materials Project"}], "energy_above_that_mixture_meV_per_atom": -26}, "notes_on_the_results": {"notes": ["Through its 12 O, Ra shares faces with 6 Ra, 4 Ac and 4 Ru, and corners with 12 Ra. Through its 6 O, Ac shares faces with 8 Ra, and corners with 6 Ru. Through its 6 O, Ru shares faces with 8 Ra, and corners with 6 Ac.", "Another structure of this formula, one built by analogy with a form of Ba₂LaRuO₆, in space group C2/m, is level with the crystal, and has nearly the same volume.", "The relaxed crystal is itself among the listed phases, one built by analogy with a form of Ba₂LaRuO₆.", "Without a U, the gap in r²SCAN of a compound with moments on an open d shell can be several times too narrow."]}, "run_times": {"relaxation_and_ground_state": ["The learned potential PET-MAD, first guess at the structure, which DFT may not use (10 atoms): 11 s on 4 vCPUs (Intel Xeon).", "r²SCAN single point, 6 runs: from 6 s (10 atoms, 50 k-points, light settings) to 78 s (10 atoms, 6×6×6 k-mesh, spin-polarised) on 4 vCPUs (Intel Xeon), summing to 2.9 min.", "r²SCAN single point, 4 runs (20 atoms, spin-polarised): from 21 s (32 k-points, light settings) to 64 s (108 k-points) on 16 vCPUs (Intel Xeon), summing to 2.3 min.", "r²SCAN relaxation (10 atoms, 4×4×4 k-mesh, spin-polarised, 8 steps): 34 s on 16 vCPUs (Intel Xeon).", "r²SCAN single point with band energies, 3 runs (20 atoms, spin-polarised): from 32 s (24 k-points, bands at 14 k-points) to 2.2 min (108 k-points, bands at 125 k-points) on 16 vCPUs (Intel Xeon), summing to 4.2 min.", "r²SCAN+SOC single point with band energies (20 atoms, 24 k-points, bands at 14 k-points): 6.8 min on 16 vCPUs (Intel Xeon).", "Together these used 3.9 vCPU-hours."]}}